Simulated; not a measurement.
{"formula": "In5Sn2Bi", "space_group": "Pbam", "property": "optical response and colour of a metal", "method": {"name": "r²SCAN", "program": "dft", "known_error": "In our tests on 21 metals, its reflectance near 633 nm missed the measured one by 4 percentage points in the median, but by 19 to 28 in copper, TiN and AuAl₂, and in an earlier test by 38 in VN."}, "notes": ["The spectrum is that of independent particles, without local fields or spin–orbit coupling. The free electrons' damping isn't calculated, but taken as 0.1 eV. The transitions between bands are smeared by 0.1 eV, and their lifetimes, which would smooth peaks and dips, are left out.", "A reflectance is a flat surface's at normal incidence, and the colour is that of its mirror reflection in daylight. They and ε are means over polarisations. The film is free-standing and has that mean ε, and the sunlight is AM1.5G. The sphere is far smaller than the wavelength, and a value for a range is a mean over photon energy.", "The lowest plasmon is taken as the first energy at which ε₁ rises through zero with an ε₂ under 2, or under 5 if that zero is sharp. The strongest peak of energy loss can lie far higher. Over 8 eV ε₁ often grazes zero, so the plasmon can be many eV wide, and another zero could have counted. Its energy hasn't been tested against measurement.", "The remaining notes are on the crystal's structure and ground state.", "r²SCAN puts grey tin, the reference for Sn, about 0.1 eV per atom too far below white tin, the metal (against the real difference in Mehl et al., arXiv:2010.07168). So a metal's formation energy can be about 0.1 eV too high for each Sn atom, as our fit to measured intermetallics also finds, with a wide scatter. That changes its energy above the hull only where elemental Sn is a competing phase."], "caution": "The crystal's structure or ground state is in some doubt; see the notes after the results.", "structure": {"cell": {"a": 7.338, "b": 14.038, "c": 4.511}, "sites": [["In", "2a", 0, 0, 0], ["In", "4g", -0.2015, 0.2934, 0], ["In", "4h", 0.3883, 0.8594, 0.5], ["Sn", "4h", 0.4879, 0.6469, 0.5], ["Bi", "2c", 0, 0.5, 0]], "relaxed_in": "r²SCAN", "starting_structure": "a calculated one from the Alexandria database"}, "values": {"unscreened_plasma_energy_of_free_electrons_eV": 5.1, "least_unscreened_plasma_energy_over_polarisations_eV": 3.9, "polarisation_of_plasmon_and_onset": "along b", "lowest_plasmon_eV": 11.78, "interband_onset_eV": null, "reflectance_percent": {"450 nm": 76, "550 nm": 76, "633 nm": 75, "650 nm": 76}, "permittivity_at_633_nm": {"ε1": -22, "ε2": 27}, "interband_ε2": {"0.5 eV": 167, "0.75 eV": 104, "1 eV": 70, "1.25 eV": 52, "1.5 eV": 38, "2 eV": 26, "3 eV": 11, "5 eV": 2.5}, "plasmonic_quality_−ε1/ε2_at_633_nm": 0.8, "colour_CIELAB": {"L*": 90, "a*": 0, "b*": -1, "C*": 1}, "sunlight_absorbed_by_an_opaque_piece_percent": 22, "daylight_through_a_10_nm_film_percent": 14, "width_of_hyperbolic_range_eV": 0.0, "absorption_of_a_small_sphere_in_water_um2_per_um3": {"400 to 700 nm": 8.0, "700 to 1350 nm": 2.2}, "mean_interband_ε2_from_800_to_2500_nm": 80}, "ground_state": {"method": "r²SCAN", "program": "dft", "energy_above_hull_meV_per_atom": 86, "magnetic_order": "none"}, "notes_on_the_results": {"notes": ["The free electrons' plasma energy is 5.10 eV (3.9 along a, 5.8 along b and 5.5 along c). The plasmon is given for light polarised along b, where the crystal conducts best. With the transitions between bands, the lowest plasmon lies at 11.78 eV, where that polarisation's ε₁ rises through zero and ε₂, with the free electrons' part, is 0.22.", "For light polarised along b, the ε₂ of the transitions between bands is already over 1 at 0.3 eV, the lowest energy that is looked at, so no onset is given. A clear window, in which it stays under 1 just above the plasmon, is looked for only where the plasmon lies under 5 eV.", "At 633 nm, by axis, ε is −11 + 35i along a, −34 + 24i along b and −21 + 23i along c. Depending on the polarisation, it reflects 68% along a, 83% along b and 75% along c, a contrast of 15 points.", "The absorption of a small sphere of it in water has no strong, clear peak between 0.5 and 5 eV, but rises to 108 μm² per μm³ by 5 eV. The sphere's plasmon needs ε₁ near −3.5 and a small ε₂.", "The remaining notes are on the crystal's structure and ground state.", "The crystal's relaxation moved far from the starting structure."]}, "run_times": {"this_property": ["r²SCAN single point with independent-particle optics (16 atoms, 150 k-points, 237 bands, k·p interpolation between the k-points): 2.5 min on 16 vCPUs (Intel Xeon)."]}}